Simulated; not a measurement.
{"formula": "KLiPaTe3", "space_group": "Cmcm", "property": "band gap", "method": {"name": "HSE06, without phonons or spin–orbit coupling", "program": "dft", "known_error": "We have no test on such magnets, and in our tests on four magnetic dioxides of actinides HSE06 missed the measured gap by 0.3 eV on average."}, "notes": ["Whether the gap is direct is judged in the zone of the magnetic cell, which is twice as large as the crystal's primitive cell and folds its bands.", "Spin–orbit coupling, which is left out, splits a partly filled f shell, and may change this gap markedly.", "The remaining notes are on the crystal's structure and ground state.", "Few compounds of Pa have been made, so a missing competing phase is likelier than usual.", "A partly filled 5f shell has several states in r²SCAN, and a calculation can end in one that is up to 0.1 eV per atom above the lowest, with another gap and another ranking of the magnetic orders.", "r²SCAN+rVV10 can choose the wrong magnetic order, or give one to a crystal that really has none."], "caution": "The crystal's structure or ground state is in some doubt; see the notes after the results.", "structure": {"cell": {"a": 4.519, "b": 15.051, "c": 11.725}, "sites": [["K", "4c", 0, 0.2527, 0.25], ["Li", "4c", 0, 0.5343, 0.25], ["Pa", "4a", 0, 0, 0], ["Te", "4c", 0, 0.932, 0.25], ["Te", "8f", 0, 0.366, 0.5551]], "relaxed_in": "r²SCAN+rVV10", "starting_structure": "a calculated one from the Open Quantum Materials Database"}, "values": {"band_gap_eV": 2.26, "gap_type": "indirect", "least_direct_gap_eV": 2.36, "band_gap_with_spin_orbit_eV": null}, "ground_state": {"method": "r²SCAN+rVV10", "program": "dft", "energy_above_hull_meV_per_atom": 0, "band_gap_eV": 0.85, "band_gap_with_spin_orbit_eV": 0.7, "magnetic_order": "antiferromagnetic"}, "notes_on_the_results": {"notes": ["HSE06 with spin–orbit coupling isn't set up here for magnets. The change that the coupling makes in r²SCAN+rVV10 would leave a gap of 2.11 eV, but what it does to this partly filled shell there needn't hold in HSE06.", "The remaining notes are on the crystal's structure and ground state.", "The ground state's moments on protactinium are the spins alone, without the orbital moments that spin–orbit coupling brings. The real moments on protactinium, and their order, may be quite different, or they may vanish.", "The ground state's band edges weren't searched for again with spin–orbit coupling, so its gap with that may be too wide."]}, "run_times": {"this_property": ["HSE06 single point with band energies, 2 runs (24 atoms, 12 k-points, bands at 9 k-points, spin-polarised): 15 to 17 min each on 32 vCPUs.", "PBEsol+U single point, 2 runs (24 atoms, 4 k-points, spin-polarised): 54 s to 12 min each on 4 vCPUs (Intel Xeon).", "PBEsol+U search for the lowest filling of the orbitals (24 atoms, 4 k-points, spin-polarised, light settings): 14 min on 4 vCPUs (Intel Xeon).", "Together these used 19 vCPU-hours."]}}